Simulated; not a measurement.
{"material": "amorphous SiO₂/largely crystalline HfO₂ with an oxide layer of 75% Sr and 25% In", "family": "dipole layers between amorphous silica and largely crystalline hafnia", "design": {"dopant": "Sr", "codopant": "In", "share": 25}, "added_cations_1e14_per_cm2": {"In": 1.81, "Sr": 5.44}, "method": "Learned potentials made this structure. NEP89 quenched the two films, and PET-MAD relaxed them, and then, with every mass set to 25 u, melted the middle of the stack at 5000 K, held it at 3200 K for 4.5 ps, cooled it to 1400 K in 9 ps and then to 100 K, and relaxed it. r²SCAN at 500 eV (PAW, Γ point, dipole correction) then relaxed it for up to 12 steps, towards 0.12 eV/Å. Atoms tagged 0 stayed where the potentials put them, and those tagged 2 moved as one body. The undoped stacks' and crystalline oxides' values were calculated beforehand in the DFT code, with the same PAW files. A threshold shift is the vacuum step of a blank, which is the same stack with a layer of HfO₂, less this stack's.", "check_against_measurements": "This method missed its check: for six elements, differences between mean shifts were 0.32 V off, where 0.25 was allowed and predicting no change gives 0.44. That supports a large change's direction, and not its size. The other quantities are unchecked. No measured shift was compared for In. Measured with Sr alone, in other stacks: the most negative of five caps of unknown dose (Kirsch et al., Applied Physics Letters, 2008), whose shifts were 0.25 to 0.6 V in size (Sivasubramani et al., VLSI Symposium 2007).", "limits": "There is no silicon channel, gate metal or fixed charge, and the layer was put at the interface by hand. The potentials have no explicit long-range electrostatics. PET-MAD's energies favour large dipoles more than r²SCAN's do, so it probably exaggerates differences between layers. The slab's free faces can set its gap. The melt's height is fixed by an assumed volume for each oxide, which the added thickness mostly repeats.", "note": "This is one small glass. Its step scatters from glass to glass by 0.6 to 1.2 V, depending on the layer, so only the mean of many is a prediction. A state's shares are as the DFT code divides it among the atoms, and another division would give other shares.", "zero_of_the_shifts": "The blank only adds HfO₂ to HfO₂, which should shift nothing, yet its vacuum step lies 0.26 ± 0.05 V from that of the stack with no layer, for an unknown cause. So the zero of these shifts is unsure by about that much, and those from the blank were mostly more negative than the measured ones.", "threshold_shift_of_all_cells_V": {"mean": -1.067, "standard_error": 0.08, "cells": 127, "mean_from_the_stack_with_no_layer": -0.805}, "r2SCAN": {"vacuum_step_hafnia_less_silica_eV": 0.157, "slab_gap_eV": 3.544, "highest_filled_state_shares": {"O": 0.96, "Si": 0.0, "Hf": 0.04, "In": 0.0, "Sr": 0.0}, "lowest_empty_state_shares": {"O": 0.61, "Si": 0.11, "Hf": 0.04, "In": 0.16, "Sr": 0.07}, "threshold_shift_V": -1.682, "largest_force_left_eV_per_angstrom": 0.118, "dopants": {"In": {"effective_coordination_number": 5.49, "oxygen_bond_angstrom": 2.163, "share_of_its_oxygens_on_Si": 0.8, "share_of_its_oxygens_on_Hf": 0.3}, "Sr": {"effective_coordination_number": 5.87, "oxygen_bond_angstrom": 2.566, "share_of_its_oxygens_on_Si": 0.68, "share_of_its_oxygens_on_Hf": 0.59}}, "Si_O_Si_bridges": 37, "oxygens_on_one_Si": 22, "O_O_bonds": 0}, "structure_from_the_learned_potentials": {"cell_angstrom": [10.5, 10.5, 29.0], "elements": "O Si Si O O O Si O O O O Si O Si Si O Si Si O O O Si Si O O O O O O O O O Si O O O Si Si O O O Si O O O O Si O Si O Si O O O O Si O O Si Si O O Si Si O O Si O Si O O O Hf O O Hf O O Hf O O O Hf Hf Hf O O Hf O O Hf O O Hf O O O Hf O O O O O O Hf Hf O O O O O O O O O O O Hf Hf O O O O O O Hf Hf O O Hf O O Hf Hf Hf O O O O Hf O Hf Hf Hf O O In Sr Sr O Sr Sr O O O Sr O O O Sr In", "tags": "11011110011110101111101110110111100101000000001100000110011111001001000012212211222112212211122211111112211121121222122111212212221122222111122111111111111111111", "positions_angstrom": [[1.372, 2.642, 9.814], [1.985, 8.265, 9.408], [0.545, 3.571, 8.802], [1.312, 0.615, 11.497], [10.069, 4.374, 9.915], [2.031, 7.72, 15.323], [3.763, 2.049, 13.989], [4.433, 6.752, 5.215], [5.133, 9.379, 5.711], [8.968, 9.335, 10.503], [4.835, 5.404, 9.491], [8.691, 5.044, 10.419], [8.361, 0.096, 12.832], [8.955, 9.348, 6.851], [5.694, 8.522, 11.672], [5.259, 4.156, 5.271], [9.096, 0.965, 16.464], [8.625, 9.197, 12.084], [0.928, 7.94, 10.648], [5.839, 9.053, 10.122], [8.479, 5.05, 12.037], [8.358, 6.497, 8.105], [1.136, 6.478, 14.777], [6.48, 3.571, 13.072], [5.019, 1.084, 10.371], [4.256, 7.725, 7.652], [8.699, 6.498, 9.698], [9.032, 1.088, 18.072], [6.817, 6.023, 8.029], [4.959, 9.674, 12.616], [9.968, 8.537, 12.764], [7.244, 8.324, 12.245], [5.805, 0.07, 9.442], [9.848, 2.943, 7.827], [9.446, 10.3, 8.065], [1.203, 6.601, 13.114], [4.066, 5.213, 5.649], [0.462, 1.872, 11.019], [5.896, 3.523, 7.681], [5.955, 1.586, 5.756], [10.474, 4.151, 5.538], [6.244, 3.152, 6.135], [1.408, 8.662, 7.888], [2.59, 8.597, 5.648], [10.284, 9.016, 5.926], [8.441, 7.936, 7.425], [7.598, 4.788, 13.4], [9.661, 1.37, 10.114], [6.064, 0.06, 6.369], [7.864, 3.404, 5.949], [1.165, 8.214, 6.355], [2.559, 4.74, 5.201], [1.379, 4.453, 7.704], [7.367, 0.619, 9.504], [3.608, 2.101, 12.418], [1.242, 4.994, 6.153], [0.971, 6.608, 6.184], [2.579, 6.705, 9.29], [0.96, 8.025, 12.265], [8.903, 0.098, 9.516], [4.776, 7.231, 12.035], [7.278, 4.254, 9.885], [9.262, 3.897, 6.613], [3.867, 6.323, 8.442], [3.042, 9.347, 9.857], [5.434, 0.229, 7.869], [4.122, 8.143, 6.054], [7.649, 1.536, 15.858], [6.134, 4.733, 8.742], [9.126, 5.378, 7.255], [7.634, 10.082, 6.212], [3.843, 5.244, 7.248], [6.211, 6.32, 16.006], [5.529, 7.762, 21.982], [5.528, 10.485, 21.789], [9.033, 7.888, 16.528], [9.028, 7.761, 21.981], [7.28, 5.275, 23.743], [2.286, 2.603, 19.269], [7.236, 1.577, 20.138], [9.031, 10.485, 21.789], [0.278, 2.835, 23.793], [9.028, 3.982, 23.37], [9.056, 2.282, 19.62], [6.476, 2.971, 15.168], [3.778, 5.276, 23.744], [9.027, 2.511, 21.981], [3.716, 0.479, 16.564], [3.778, 8.084, 23.796], [7.278, 2.834, 23.799], [8.98, 6.112, 19.248], [3.39, 5.684, 17.578], [1.227, 4.148, 18.325], [9.03, 9.232, 23.372], [0.279, 8.084, 23.795], [0.279, 0.026, 23.746], [0.299, 6.405, 20.134], [3.292, 7.748, 16.962], [8.143, 6.081, 17.257], [2.806, 9.719, 17.731], [4.304, 9.301, 15.584], [1.794, 7.376, 18.215], [8.966, 4.08, 18.913], [0.278, 5.276, 23.744], [2.029, 3.982, 23.37], [3.261, 4.224, 16.356], [2.69, 1.166, 14.817], [3.316, 4.048, 19.843], [7.278, 0.024, 23.746], [5.812, 9.26, 19.452], [5.622, 4.274, 16.375], [9.03, 5.235, 21.786], [3.74, 6.852, 20.15], [2.029, 10.484, 21.789], [5.529, 5.236, 21.788], [5.529, 2.511, 21.983], [5.31, 7.301, 17.612], [5.529, 3.982, 23.37], [7.278, 6.647, 22.27], [9.227, 9.898, 15.99], [5.356, 0.894, 17.577], [7.279, 6.597, 20.116], [2.029, 2.51, 21.981], [2.137, 9.005, 12.814], [3.779, 2.835, 23.796], [3.778, 1.395, 22.272], [5.545, 0.654, 19.524], [7.279, 8.083, 23.798], [2.028, 5.235, 21.787], [2.029, 9.231, 23.371], [0.447, 1.725, 20.06], [3.02, 2.43, 17.293], [0.278, 6.646, 22.269], [5.53, 9.232, 23.372], [0.277, 1.396, 22.271], [2.028, 7.762, 21.979], [3.778, 0.026, 23.747], [1.652, 5.025, 15.325], [4.365, 6.612, 15.208], [2.145, 5.686, 19.376], [3.725, 1.279, 20.05], [7.278, 1.396, 22.272], [3.778, 6.647, 22.27], [5.539, 7.397, 19.573], [7.248, 8.004, 15.712], [10.248, 2.545, 12.266], [3.348, 0.256, 11.344], [7.706, 2.075, 11.561], [6.668, 9.996, 14.646], [5.197, 1.472, 14.63], [0.975, 9.136, 19.538], [0.4, 0.631, 13.846], [8.257, 4.031, 14.684], [6.707, 5.97, 13.978], [3.895, 3.618, 14.471], [9.991, 4.197, 16.446], [10.143, 6.667, 15.368], [10.267, 1.854, 15.859], [9.433, 7.984, 18.448], [4.386, 4.853, 12.335], [3.766, 8.201, 13.849]]}, "structure_after_r2SCAN": {"cell_angstrom": [10.5, 10.5, 29.0], "elements": "O Si Si O O O Si O O O O Si O Si Si O Si Si O O O Si Si O O O O O O O O O Si O O O Si Si O O O Si O O O O Si O Si O Si O O O O Si O O Si Si O O Si Si O O Si O Si O O O Hf O O Hf O O Hf O O O Hf Hf Hf O O Hf O O Hf O O Hf O O O Hf O O O O O O Hf Hf O O O O O O O O O O O Hf Hf O O O O O O Hf Hf O O Hf O O Hf Hf Hf O O O O Hf O Hf Hf Hf O O In Sr Sr O Sr Sr O O O Sr O O O Sr In", "tags": "11011110011110101111101110110111100101000000001100000110011111001001000012212211222112212211122211111112211121121222122111212212221122222111122111111111111111111", "positions_angstrom": [[1.397, 2.67, 9.802], [2.027, 8.321, 9.384], [0.545, 3.571, 8.802], [1.293, 0.643, 11.444], [10.072, 4.396, 9.896], [2.052, 7.983, 15.157], [3.705, 2.269, 13.875], [4.433, 6.752, 5.215], [5.133, 9.379, 5.711], [8.966, 9.407, 10.462], [4.833, 5.405, 9.482], [8.706, 5.081, 10.41], [8.365, 0.202, 12.762], [8.955, 9.348, 6.851], [5.754, 8.6, 11.618], [5.259, 4.156, 5.271], [9.105, 1.221, 16.314], [8.65, 9.294, 12.047], [0.928, 8.051, 10.578], [5.905, 9.124, 10.072], [8.491, 5.114, 12.016], [8.358, 6.497, 8.105], [1.175, 6.708, 14.665], [6.424, 3.764, 13.024], [5.005, 1.153, 10.333], [4.256, 7.725, 7.652], [8.716, 6.529, 9.686], [9.006, 1.413, 17.91], [6.817, 6.023, 8.029], [5.027, 9.78, 12.53], [10.03, 8.701, 12.714], [7.292, 8.394, 12.196], [5.824, 0.142, 9.436], [9.848, 2.943, 7.827], [9.446, 10.3, 8.065], [1.258, 6.762, 13.001], [4.066, 5.213, 5.649], [0.469, 1.921, 10.995], [5.896, 3.523, 7.681], [5.955, 1.586, 5.756], [10.474, 4.151, 5.538], [6.244, 3.152, 6.135], [1.408, 8.662, 7.888], [2.59, 8.597, 5.648], [10.284, 9.016, 5.926], [8.441, 7.936, 7.425], [7.551, 4.954, 13.368], [9.662, 1.445, 10.09], [6.064, 0.06, 6.369], [7.864, 3.404, 5.949], [1.165, 8.214, 6.355], [2.559, 4.74, 5.201], [1.379, 4.453, 7.704], [7.372, 0.731, 9.481], [3.53, 2.273, 12.301], [1.242, 4.994, 6.153], [0.971, 6.608, 6.184], [2.601, 6.741, 9.304], [1.007, 8.186, 12.182], [8.896, 0.178, 9.496], [4.81, 7.329, 11.94], [7.295, 4.282, 9.872], [9.262, 3.897, 6.613], [3.867, 6.323, 8.442], [3.082, 9.416, 9.801], [5.434, 0.229, 7.869], [4.122, 8.143, 6.054], [7.648, 1.699, 15.675], [6.134, 4.733, 8.742], [9.126, 5.378, 7.255], [7.634, 10.082, 6.212], [3.843, 5.244, 7.248], [6.272, 6.578, 15.942], [5.494, 8.281, 21.758], [5.493, 11.004, 21.564], [9.067, 8.146, 16.361], [8.993, 8.281, 21.756], [7.245, 5.795, 23.519], [2.26, 3.005, 19.122], [7.177, 2.066, 19.918], [8.996, 11.004, 21.565], [0.243, 3.354, 23.569], [8.994, 4.502, 23.146], [9.028, 2.653, 19.428], [6.406, 3.146, 15.145], [3.743, 5.795, 23.519], [8.992, 3.03, 21.756], [3.715, 0.782, 16.431], [3.743, 8.603, 23.571], [7.243, 3.353, 23.574], [8.96, 6.471, 19.125], [3.419, 6.041, 17.461], [1.244, 4.538, 18.137], [8.995, 9.751, 23.148], [0.244, 8.603, 23.571], [0.244, 0.546, 23.522], [0.287, 6.85, 19.938], [3.311, 8.054, 16.816], [8.145, 6.36, 17.1], [2.875, 10.024, 17.641], [4.288, 9.577, 15.46], [1.702, 7.7, 17.928], [8.998, 4.444, 18.745], [0.242, 5.796, 23.519], [1.994, 4.501, 23.146], [3.314, 4.539, 16.278], [2.639, 1.382, 14.705], [3.294, 4.463, 19.684], [7.243, 0.544, 23.522], [5.844, 9.718, 19.201], [5.587, 4.534, 16.293], [8.995, 5.755, 21.562], [3.675, 7.375, 19.912], [1.994, 11.004, 21.564], [5.494, 5.755, 21.563], [5.494, 3.03, 21.759], [5.348, 7.64, 17.464], [5.494, 4.502, 23.146], [7.243, 7.166, 22.046], [9.318, 10.152, 15.858], [5.369, 1.366, 17.35], [7.255, 7.057, 19.91], [1.994, 3.029, 21.756], [2.223, 9.148, 12.671], [3.744, 3.354, 23.572], [3.743, 1.915, 22.047], [5.53, 1.099, 19.32], [7.244, 8.603, 23.573], [1.993, 5.755, 21.563], [1.994, 9.751, 23.147], [0.422, 2.156, 19.862], [2.989, 2.733, 17.152], [0.243, 7.165, 22.045], [5.494, 9.751, 23.148], [0.242, 1.915, 22.046], [1.993, 8.281, 21.755], [3.744, 0.545, 23.522], [1.707, 5.282, 15.218], [4.398, 6.846, 15.12], [2.13, 6.086, 19.199], [3.715, 1.714, 19.843], [7.243, 1.915, 22.048], [3.743, 7.166, 22.045], [5.521, 7.868, 19.412], [7.283, 8.263, 15.559], [10.277, 2.63, 12.23], [3.339, 0.34, 11.311], [7.739, 2.207, 11.596], [6.631, 10.219, 14.546], [5.143, 1.682, 14.484], [0.978, 9.496, 19.32], [0.401, 0.738, 13.827], [8.178, 4.196, 14.664], [6.748, 6.2, 13.915], [3.856, 3.825, 14.372], [10.024, 4.468, 16.31], [10.169, 6.888, 15.218], [10.266, 2.121, 15.707], [9.385, 8.313, 18.274], [4.306, 4.977, 12.224], [3.822, 8.355, 13.755]]}, "run_times": ["melt and quench of 2 cells with the learned potential PET-MAD, 64 runs (161 atoms): 3,834 to 8,552 s each on 4 vCPUs (AMD EPYC).", "r²SCAN relaxation, 128 runs (161 atoms): 103 to 1,333 s each on 16 vCPUs (AMD EPYC, Intel Xeon).", "HSE06 single point, 4 runs (161 atoms): 414 to 574 s each on 16 vCPUs (AMD EPYC)."]}